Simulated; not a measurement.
{"formula": "LiMnNp2O8", "space_group": "Cmmm", "property": "band gap", "method": {"name": "HSE06, without phonons or spin–orbit coupling", "program": "dft", "known_error": "We have no test on such magnets, and in our tests on four magnetic dioxides of actinides HSE06 missed the measured gap by 0.3 eV on average."}, "notes": ["Whether the gap is direct is judged in the zone of the magnetic cell, which is twice as large as the crystal's primitive cell and folds its bands.", "Spin–orbit coupling, which is left out, splits a partly filled f shell, and may change this gap markedly.", "The remaining notes are on the crystal's structure and ground state.", "A partly filled 5f shell has several states in r²SCAN, and a calculation can end in one that is up to 0.1 eV per atom above the lowest, with another gap and another ranking of the magnetic orders.", "The ground state's moments on neptunium are the spins alone, without the orbital moments that spin–orbit coupling brings. The real moments on neptunium, and their order, may be quite different, or they may vanish.", "r²SCAN puts the filled 5f levels of neptunium too high and the empty ones too low, so the real gap may be much wider than r²SCAN's, as it was by 1.5 to 2 eV in our tests of three dioxides.", "r²SCAN can choose the wrong magnetic order, or give one to a crystal that really has none."], "values": {"band_gap_eV": 2.35, "gap_type": "direct", "least_direct_gap_eV": 2.35, "band_gap_with_spin_orbit_eV": null}, "structure": {"cell": {"a": 6.471, "b": 6.418, "c": 6.959}, "sites": [["Li", "2a", 0, 0, 0], ["Mn", "2d", 0, 0, 0.5], ["Np", "4l", 0, 0.5, 0.2463], ["O", "4i", 0, 0.3071, 0], ["O", "4j", 0, 0.2897, 0.5], ["O", "8o", 0.2054, 0, 0.2642]], "relaxed_in": "r²SCAN", "starting_structure": "a calculated one from the Alexandria database"}, "ground_state": {"method": "r²SCAN", "program": "dft", "energy_above_hull_meV_per_atom": 82, "band_gap_eV": 0.8, "band_gap_with_spin_orbit_eV": 0.73, "magnetic_order": "antiferromagnetic"}, "notes_on_the_results": {"notes": ["HSE06 with spin–orbit coupling isn't set up here for magnets. The change that the coupling makes in r²SCAN would leave a gap of 2.28 eV, but what it does to this partly filled shell there needn't hold in HSE06."]}, "run_times": {"this_property": ["HSE06 single point with band energies, 2 runs (24 atoms, 36 k-points, bands at 6 k-points, spin-polarised): 7.0 to 9.8 min each on 16 vCPUs (Intel Xeon).", "PBEsol+U single point, 2 runs (24 atoms, 16 k-points, spin-polarised): 18 to 22 s each on 4 vCPUs (Intel Xeon).", "PBEsol+U search for the lowest filling of the orbitals (24 atoms, 16 k-points, spin-polarised, light settings): 2.1 min on 4 vCPUs (Intel Xeon).", "Together these used 4.7 vCPU-hours."]}}